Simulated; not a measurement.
{"formula": "La6Mg3N", "space_group": "R-3m", "property": "plasma frequency and Fermi velocity", "method": {"name": "r²SCAN", "program": "The DFT code and BoltzTraP2 26.3.1", "known_error": "In our tests on 28 metals, its plasma frequencies missed the measured ones by 13% in the median and were mostly too high, most of all in the magnets Fe and FeSn, at 1.7 and 2.6 times the measured."}, "notes": ["BoltzTraP2 interpolated the bands from 826 irreducible k-points. The sums over the Fermi surface are at 300 K, without spin–orbit coupling. The plasma frequency is Drude's, unscreened. All electrons are taken to have one mean free path λ, which isn't calculated. Correlations that make electrons heavier are left out.", "These are the figures of the magnetic order that is given, and can change much with that order."], "caution": "The crystal's structure or ground state is in some doubt; see the notes after the results.", "structure": {"cell": {"a": 10.965, "c": 17.445}, "sites": [["La", "18h", 0.1067, 0.8933, 0.4137], ["La", "18h", 0.1104, 0.8896, 0.082], ["Mg", "18h", 0.1073, 0.8927, 0.7521], ["N", "3a", 0, 0, 0], ["N", "3b", 0, 0, 0.5]], "relaxed_in": "r²SCAN", "starting_structure": "a calculated one from the Alexandria database"}, "values": {"plasma_frequency_eV": 1.71, "rms_fermi_velocity_1e5_m_per_s": 2.01, "resistivity_times_mean_free_path_1e-16_ohm_m2": 36.2, "lowest_plasma_frequency_eV": 1.62, "highest_plasma_frequency_eV": 1.76, "resistivity_times_mean_free_path_along_best_axis_1e-16_ohm_m2": 34.5, "resistivity_times_mean_free_path_along_worst_axis_1e-16_ohm_m2": 40.2, "spin_polarisation_of_current_percent": 13}, "ground_state": {"method": "r²SCAN", "program": "dft", "energy_above_hull_meV_per_atom": 93, "magnetic_order": "ferromagnetic", "kind_of_order_is_decided_in_this_method": false}, "notes_on_the_results": {"notes": ["The plasma frequency is 1.76 eV in the ab plane and 1.62 along c, with a root mean square of 1.71.", "The resistivity times λ is 34.5 × 10⁻¹⁶ Ω m² in the ab plane and 40.2 along c, with a harmonic mean of 36.2.", "The mean plasma frequency is 1.29 eV for the majority spin and 1.13 eV for the minority spin, which add in squares. In these sums the two spins have 0.47 and 0.37 states per eV and atom, with root-mean-square velocities of 2.02 and 1.99 × 10⁵ m/s. With one relaxation time, the current's spin polarisation is 13%, in favour of the majority spin.", "The remaining notes are on the crystal's structure and ground state.", "The magnetic order is undecided, since a rougher run with opposed spins, which are slight within the atomic spheres, ended near or below parallel spins and wasn't followed up. DFT often gives a metal weak moments that the real one lacks, so this one's may not be real."]}, "run_times": {"this_property": ["r²SCAN single point with band energies, 10 runs (20 atoms, 175 k-points, spin-polarised): from 63 s (bands at 50 k-points) to 7.2 min (bands at 320 k-points) on 16 vCPUs, summing to 43 min.", "BoltzTraP2, band interpolation and Boltzmann transport, 5 runs (20 atoms, 27 bands): from 3 s (26 irreducible k-points) to 10 s (826 irreducible k-points) on 4 vCPUs (AMD EPYC), summing to 24 s.", "Together these used 11 vCPU-hours."]}}